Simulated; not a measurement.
{"formula": "YAl2N3", "space_group": "Cmc2_1", "property": "refractive index and optical absorption", "method": {"name": "r²SCAN by independent particles, moved to HSE06's gap, without excitons, local fields, phonons or spin–orbit coupling", "program": "dft", "known_error": "In our tests on 54 crystals with direct gaps over 1.2 eV, it missed the refractive index measured below the gap by 3% on average, while Abbe numbers were about a quarter too high, and absorption near the edge was often only half the measured."}, "notes": ["The onsets share the error of HSE06's gap. In our tests on 150 semiconductors to which it gave 1 to 4 eV, HSE06 missed the measured gap by 0.3 eV on average, and was up to about 1 eV too narrow in ionic ones.", "The remaining notes are on the crystal's structure and ground state.", "The gap in r²SCAN is typically 20 to 30% too narrow, by our tests."], "values": {"refractive_index_at_long_wavelengths": 2.18, "electronic_permittivity": 4.76, "refractive_index_at_589_nm": 2.25, "refractive_index_at_589_nm_by_polarisation": {"along a": 2.27, "along b": 2.24, "along c": 2.23}, "birefringence_at_long_wavelengths": 0.04, "birefringence_at_589_nm": 0.041, "abbe_number": 26, "onset_of_direct_absorption_at_1_per_μm_eV": 3.85, "onset_above_band_gap_eV": 0.46, "onset_of_direct_absorption_at_10_per_μm_eV": 4.98, "direct_absorption_at_589_nm_per_μm": 0, "efficiency_of_an_ideal_solar_cell_0.5_μm_thick_by_direct_absorption_percent": 0.5}, "structure": {"cell": {"a": 10.126, "b": 5.737, "c": 5.126}, "sites": [["Y", "4a", 0, 0.1934, 0], ["Al", "8b", 0.1756, 0.3348, 0.4737], ["N", "4a", 0, 0.2114, 0.5281], ["N", "8b", 0.1942, 0.3622, 0.1092]], "relaxed_in": "r²SCAN", "starting_structure": "a calculated one from the Materials Project"}, "ground_state": {"method": "r²SCAN", "program": "dft", "energy_above_hull_meV_per_atom": 99, "magnetic_order": "none"}, "notes_on_the_results": {"notes": ["Every transition is moved up by 0.71 eV, which makes the least direct gap 3.55 eV, as in HSE06. The band gap in HSE06 is 3.38 eV, and without phonons nothing is absorbed between the two.", "The transition across r²SCAN's least direct gap, at Γ, is weak: its Kane energy 2|p|²/m is 0.25 eV, as a mean over polarisations (0.00 along a, 0.74 along b and 0.00 along c). The first transition at that point whose mean Kane energy is 1 eV or more lies 1.43 eV higher.", "Some polarisation reaches 1 per μm at 3.60 eV, and at 4.24 eV all of them do, a spread of 0.64 eV. By axis, it is first reached at 4.24 eV along a, 3.60 eV along b and 4.19 eV along c.", "Up to 11 eV, the mean ε₂, smoothed, has a peak of 7.6 at 7.0 eV."]}, "run_times": {"this_property": ["HSE06 single point (12 atoms, 64 k-points): 9 s on 16 vCPUs (AMD EPYC).", "r²SCAN single point with independent-particle optics, 2 runs (12 atoms, 120 k-points): 11 s (1 k-point for the optics, 29 empty bands) and 97 s (44 empty bands) on 4 vCPUs (AMD EPYC).", "Together these used 9.6 vCPU-minutes."]}}